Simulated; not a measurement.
{"formula": "Bi2InTe4", "space_group": "R-3m", "property": "orbital make-up of the electronic states", "method": {"name": "r²SCAN+rVV10, with Löwdin's projections of the states", "program": "our DFT code", "known_error": "In our tests on 61 crystals, our DFT code and VASP agreed within 0.05 eV on a centre and 1 point on a share nine times in ten, but another choice of orbitals often changes a share by 10 to 60% of itself, and typically moves a centre by 0.1 eV, or by 0.3 for an early metal's d and 0.7 for a metal's p."}, "notes": ["Our DFT code projects the states on free atoms' orbitals, made orthogonal by Löwdin's method, and our own script averages over energy, so counts and shares are approximate.", "A shell's centre is the mean energy of the middle 80% of its filled states, over all its element's atoms, and its marks are the means around their 10% and 90% points. Its count includes its share of the bonds, so a formally empty shell has one too.", "Energies are from the Fermi level, and states are counted down to −17 eV. A shell may have gaps between its marks, so its centre is a mean and needn't be a level. Weight in a distant band can pull a mark far out, and the centre too.", "Densities of states are of both spins, and are converged to about 5%, except beside narrow peaks and in dips. Those at the Fermi level are averaged over about 0.1 eV, so beside a steep edge they take in its tail.", "The rest of the states lies in shells that aren't named, such as most elements' outer s, or in no orbital, as between the atoms.", "These states are calculated without spin–orbit coupling, which would split Bi 6p, In 5p and Te 5p."], "structure": {"cell": {"a": 4.357, "c": 42.951}, "sites": [["Bi", "6c", 0, 0, 0.2432], ["In", "3a", 0, 0, 0], ["Te", "6c", 0, 0, 0.1306], ["Te", "6c", 0, 0, 0.3749]], "relaxed_in": "r²SCAN+rVV10", "starting_structure": "a calculated one from the Alexandria database"}, "values": {"filled_shells": {"Bi 6s": {"electrons_per_atom": 2.0, "centre_eV": -11.24, "lower_mark_eV": -13.3, "upper_mark_eV": -5.3}, "Bi 6p": {"electrons_per_atom": 2.6, "centre_eV": null, "lower_mark_eV": null, "upper_mark_eV": -1.9}, "In 5s": {"electrons_per_atom": 1.4, "centre_eV": -4.8, "lower_mark_eV": -8.6, "upper_mark_eV": -0.2}, "In 5p": {"electrons_per_atom": 1.6, "centre_eV": null, "lower_mark_eV": null, "upper_mark_eV": -1.9}, "Te 5s": {"electrons_per_atom": 1.8, "centre_eV": -11.27, "lower_mark_eV": -12.9, "upper_mark_eV": -7.8}, "Te 5p": {"electrons_per_atom": 4.3, "centre_eV": -2.81, "lower_mark_eV": -5.5, "upper_mark_eV": -1.2}}, "states_at_the_fermi_level_per_eV_per_atom": 0.47, "mean_states_per_eV_per_atom_in_ranges_from_the_fermi_level": {"−1.5 to 0 eV": 0.4, "−0.3 to 0 eV": 0.38, "0 to 0.3 eV": 0.41, "0 to 1.5 eV": 0.37}, "shares_at_the_fermi_level_percent": {"Te 5p": 53, "In 5s": 26, "Bi 6p": 13, "Bi 6s": 2, "Te 5s": 1, "In 5p": 1, "the rest": 3}, "states_at_the_fermi_level_per_eV_per_atom_of_its_element": {"Bi 6s": 0.038, "Bi 6p": 0.22, "In 5s": 0.84, "In 5p": 0.027, "Te 5s": 0.012, "Te 5p": 0.43}}, "ground_state": {"method": "r²SCAN+rVV10", "program": "our DFT code", "energy_above_hull_meV_per_atom": 36, "magnetic_order": "none"}, "notes_on_the_results": {"notes": ["Part of Bi 6p lies far down, among the s bands, which pull its lower mark down to −9.3 eV, and can pull its centre too, which comes out at −3.92 eV, so neither is given as a value.", "Part of In 5p lies far down, among the s bands, which pull its lower mark down to −11.9 eV, and can pull its centre too, which comes out at −5.09 eV, so neither is given as a value.", "Within 1.5 eV of the Fermi level the density of states, per eV and atom and averaged over about 0.1 eV, is highest (0.95) at the upper end of that range. Unaveraged, it is under 0.002, as in a gap or a very light band, from about +0.43 to +0.88 eV.", "The remaining notes are on the crystal's structure and ground state.", "Spin–orbit coupling takes the ground state's density of states at the Fermi level from 0.47 to 0.60 per eV per atom."]}, "run_times": {"this_property": ["Our DFT code, r²SCAN+rVV10 single point with density of states (7 atoms, 10×10×10 k-mesh, 18×18×18 k-mesh for the density of states): 57 s on 16 vCPUs (AMD EPYC)."]}}